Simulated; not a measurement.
{"title": "Pd dissolved in NiSi₂", "series": ["Guests in NiSi₂, between the sites", "Guests in NiSi₂, on the Ni site", "Guests in NiSi₂, on the Si site", "Pd in silicides, between the sites", "Pd in silicides, on a metal's site", "Pd in silicides, on a non-metal's site"], "method": "Plane-wave PAW DFT in our DFT code, in a neutral periodic cell of the ideal crystal, of fixed size, at 0 K, with no zero-point energy or spin–orbit coupling. The learned potential PET-MAD-S 1.6 proposed starting structures, and gives none of the values. r²SCAN relaxed them with quicker settings: a 2×2×2 k-mesh, a smearing of 0.2 eV, coarser grids, larger cores for a host's late metals, and plane waves that fade out around 390 eV. r²SCAN's energies are single points at those structures, on a 5×5×5 mesh (interpolated from a coarser one) with that cutoff at 510 eV and a search for lower electronic and magnetic states, and are extrapolated from a smearing of 0.1 eV to none. PBEsol, RPBE and optB86b-vdW gave single points on the coarse mesh, with spin only where r²SCAN has moments and with those structures stretched to each one's own lattice, and take r²SCAN's correction for the mesh.", "definitions": "A solution energy is that of putting one guest atom in the crystal, and is positive where that costs energy. The guest comes from face-centred cubic Pd. A removed host atom goes to a reservoir at either of two limits. Each is where the host meets that pure element (face-centred cubic Ni; diamond-cubic Si) or, if that comes first, where the other element's vacancies cost nothing. Each method has its own limits, which are named as in r²SCAN. These are outer bounds, which ignore antisites, the host's other compounds and any that the guest would form. A relaxation volume is by how much the defect would swell a free crystal, from the cell's pressure. The strain energy is roughly what that swelling would take off the solution energy, and hasn't been taken off. A route's highest saddle includes the making of any vacancy, and so is its activation energy in equilibrium, along its easiest direction. Routes and sites that aren't listed aren't compared, and may be lower.", "known_errors": "These solution energies haven't been checked against measurements. Interstitials' barriers in compounds haven't been checked against measurements. In compounds, activation energies were on average 51% off the measured ones, and 9 of 10 were too high. That misses our mark for the values. In tests, a final mesh 1.6 times as dense moved 9 solution energies by 0.03 eV on average (0.9% of their size, and 0.06 eV at most). Cells of twice the size moved 15 solution energies by 0.05 eV on average (1.4% of their size, and 0.19 eV at most). VASP in our DFT code's place moved 9 solution energies by 0.01 eV on average (0.3% of their size, and 0.03 eV at most).", "doubts": ["Some of these results are doubtful; see the notes after them."], "host": {"name": "NiSi₂", "structure": "fluorite", "space_group": "Fm-3m (225)", "r²SCAN lattice constants, Å": [5.386, 5.386, 5.386], "r²SCAN bulk modulus, GPa": 161, "supercell": "192 sites, at least 15.23 Å from their images", "formation energy, eV per atom": {"r²SCAN": -0.35, "PBEsol": -0.45, "RPBE": -0.31, "optB86b-vdW": -0.33}, "r²SCAN mean Bader charges, e": {"Ni": -0.97, "Si": 0.49}, "r²SCAN chemical potentials, in eV from the pure elements'": {"Ni-rich (where Si vacancies cost nothing)": {"Ni": -0.71, "Si": -0.17}, "Si-rich": {"Ni": -1.05, "Si": 0.0}}}, "sites": {"on the Ni site": {"solution energy, eV": {"against pure Ni": {"r²SCAN": 0.86, "PBEsol": 0.72, "RPBE": 0.65, "optB86b-vdW": 0.71}, "Ni-rich (where Si vacancies cost nothing)": {"r²SCAN": 0.15, "PBEsol": 0.72, "RPBE": 0.65, "optB86b-vdW": 0.71}, "Si-rich": {"r²SCAN": -0.19, "PBEsol": -0.63, "RPBE": -0.29, "optB86b-vdW": -0.28}}, "agreement": "r²SCAN, PBEsol, RPBE and optB86b-vdW put its value against pure Ni from 0.65 to 0.86 eV, a spread of 24% of r²SCAN's value.", "in r²SCAN": {"guest's nearest atoms' distances, Å": {"Si": [2.44, 2.44, 2.44, 2.44, 2.44, 2.44, 2.44, 2.44]}, "guest's Bader charge, e": -1.4, "guest's Bader volume, Å³": 18.7, "guest's moment, μB": 0.0, "relaxation volume, Å³": 9.2, "those distances in the perfect crystal, Å": {"Si": [2.33, 2.33, 2.33, 2.33, 2.33, 2.33, 2.33, 2.33]}, "guest's distance from the site, Å": 0.0, "largest move of a host atom, Å": 0.11, "strain energy of the fixed cell, eV": 0.02, "atoms around the guest (x y z from it, Å)": "Si 1.41 1.41 -1.41; Si 1.41 -1.41 -1.41; Si -1.41 1.41 -1.41; Si 1.41 1.41 1.41; Si -1.41 -1.41 -1.41; Si 1.41 -1.41 1.41; Si -1.41 1.41 1.41; Si -1.41 -1.41 1.41"}}, "on the Si site": {"solution energy, eV": {"against pure Si": {"r²SCAN": -1.2, "PBEsol": -0.91, "RPBE": -0.75, "optB86b-vdW": -0.88}, "Ni-rich (where Si vacancies cost nothing)": {"r²SCAN": -1.37, "PBEsol": -1.59, "RPBE": -1.22, "optB86b-vdW": -1.37}, "Si-rich": {"r²SCAN": -1.2, "PBEsol": -0.91, "RPBE": -0.75, "optB86b-vdW": -0.88}}, "agreement": "r²SCAN, PBEsol, RPBE and optB86b-vdW put its value against pure Si from -1.20 to -0.75 eV, a spread of 37% of r²SCAN's value.", "in r²SCAN": {"guest's nearest atoms' distances, Å": {"Ni": [2.55, 2.55, 2.55, 2.55], "Si": [2.58, 2.58, 2.58, 2.58, 2.58, 2.58]}, "guest's Bader charge, e": -0.5, "guest's Bader volume, Å³": 16.7, "guest's moment, μB": 0.0, "relaxation volume, Å³": -2.2, "those distances in the perfect crystal, Å": {"Ni": [2.33, 2.33, 2.33, 2.33], "Si": [2.69, 2.69, 2.69, 2.69, 2.69, 2.69]}, "guest's distance from the site, Å": 0.0, "largest move of a host atom, Å": 0.22, "strain energy of the fixed cell, eV": 0.0, "atoms around the guest (x y z from it, Å)": "Ni 1.47 1.47 -1.47; Ni 1.47 -1.47 1.47; Ni -1.48 -1.47 -1.47; Ni -1.48 1.47 1.47; Si 2.58 0.00 0.00; Si 0.00 0.00 -2.58; Si 0.00 -2.58 0.00; Si 0.00 0.00 2.58; Si 0.00 2.58 0.00; Si -2.58 0.00 0.00"}}, "added, as an interstitial": {"solution energy, eV": {"r²SCAN": 1.78, "PBEsol": 1.3, "RPBE": 1.36, "optB86b-vdW": 1.44}, "agreement": "r²SCAN, PBEsol, RPBE and optB86b-vdW put it from 1.30 to 1.78 eV, a spread of 27% of r²SCAN's value.", "in r²SCAN": {"form": "The guest is on a site of Ni, 0.03 Å from its centre. An atom of Ni (2.7 Å from the guest) lies off the sites, 2.41 Å from an atom of Si.", "guest's nearest atoms' distances, Å": {"Si": [2.43, 2.43, 2.43, 2.43, 2.49, 2.49, 2.49, 2.49], "Ni": [2.73]}, "guest's Bader charge, e": -1.3, "guest's Bader volume, Å³": 18.1, "guest's moment, μB": 0.0, "relaxation volume, Å³": 15.3, "atoms around the guest (x y z from it, Å)": "Si -1.37 -1.42 -1.42; Si -1.37 -1.42 1.42; Si -1.37 1.42 -1.42; Si -1.37 1.42 1.42; Si 1.41 1.45 1.45; Si 1.41 -1.45 1.45; Si 1.41 -1.45 -1.45; Si 1.41 1.45 -1.45; Ni 2.73 0.00 0.00", "strain energy of the fixed cell, eV": 0.05}}}, "compared": {"Ni-rich (where Si vacancies cost nothing)": {"lowest of these sites": {"r²SCAN": "Si site", "PBEsol": "Si site", "RPBE": "Si site", "optB86b-vdW": "Si site"}, "each route's highest saddle over the guest on its lowest site, eV": {"as an interstitial": {"r²SCAN": 4.74, "PBEsol": 4.45, "RPBE": 3.98, "optB86b-vdW": 4.25}, "by Si vacancies": {"r²SCAN": 2.03, "PBEsol": 2.03, "RPBE": 1.73, "optB86b-vdW": 1.89}}, "lowest of these routes": {"r²SCAN": "by Si vacancies", "PBEsol": "by Si vacancies", "RPBE": "by Si vacancies", "optB86b-vdW": "by Si vacancies"}}, "Si-rich": {"lowest of these sites": {"r²SCAN": "Si site", "PBEsol": "Si site", "RPBE": "Si site", "optB86b-vdW": "Si site"}, "each route's highest saddle over the guest on its lowest site, eV": {"as an interstitial": {"r²SCAN": 4.57, "PBEsol": 3.77, "RPBE": 3.51, "optB86b-vdW": 3.76}, "by Si vacancies": {"r²SCAN": 2.2, "PBEsol": 2.7, "RPBE": 2.2, "optB86b-vdW": 2.38}}, "lowest of these routes": {"r²SCAN": "by Si vacancies", "PBEsol": "by Si vacancies", "RPBE": "by Si vacancies", "optB86b-vdW": "by Si vacancies"}}}, "notes_on_the_results": {"doubts": ["In r²SCAN the guest and a vacancy on the Si sites still repel by 0.25 eV when 4.66 Å apart. If that comes from the cell's size, that site's solution, binding and activation energies are off by up to as much.", "The route by Si vacancies has doubts, which its own record lists."]}, "run_times": ["r²SCAN relaxation of the perfect supercell, in our DFT code (192 atoms): 103 s on 16 vCPUs (AMD EPYC).", "r²SCAN single points at the full cutoff, on the fine mesh with a search for lower electronic states, and on the coarse mesh, in our DFT code, 5 runs (192 to 193 atoms): 66 to 109 s each on one H100.", "single points in PBEsol, RPBE, optB86b-vdW, in our DFT code, 4 runs (192 to 193 atoms): 13 to 26 s each on one H100.", "relaxations of a reference crystal or molecule in each functional, in our DFT code, 8 runs (1 to 8 atoms): 6 to 22 s each on 8 vCPUs (AMD EPYC, Intel Xeon).", "a search for single sites' forms with the learned potential PET-MAD-S 1.6, which only proposes structures, 2 runs (192 atoms): 150 to 227 s each on 8 vCPUs (AMD EPYC, Intel Xeon).", "r²SCAN relaxations of one site, in our DFT code, 2 runs (192 atoms): 164 to 308 s each on 8 vCPUs (Intel Xeon 6975P-C, Intel Xeon Platinum 8488C).", "a search for forms and paths with the learned potential PET-MAD-S 1.6, which only proposes structures, 2 runs (193 atoms): 2,720 to 3,117 s each on 16 vCPUs (AMD EPYC, Intel Xeon).", "a stretch of the search for the lowest path, which is many r²SCAN relaxations and elastic bands, in our DFT code (193 atoms): 336 s on one H100."]}